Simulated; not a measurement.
{"material": "InP₀.₈₁₂₅Sb₀.₁₈₇₅/Hg₀.₅Mg₀.₅S on InP(110)", "family": "junctions between semiconductors of different families", "design": {"substrate": "InP", "face": "110", "first": "InP0.8125Sb0.1875", "second": "Hg0.5Mg0.5S"}, "junction": "InP₀.₈₁₂₅Sb₀.₁₈₇₅/Hg₀.₅Mg₀.₅S on InP(110)", "substrate": "InP", "face": "110", "method": "VASP. Each layer is strained to the substrate's lattice and relaxed in r²SCAN+rVV10. Its band edges are HSE06's, plus the shift that spin–orbit coupling gives the valence edge in r²SCAN. A superlattice of the two, relaxed in r²SCAN, lines them up. An alloy's conduction edge is the centre of its lowest unfolded valley. Its valence edge comes from the centre of its cell's three top levels, split again by the standard three-band formula, with its parents' calculated splitting under this strain and the cell's own strength of spin–orbit coupling.", "check_against_measurements": {"summary": "Against 14 measured junctions between families, the barrier for holes missed by 0.38 eV on average and by up to 0.75. Ten have germanium or its tin alloy as one side, six of them from one laboratory, and all ten steps came out too large in size. Only two join a III–V to a II–VI, and both came out about 0.2 eV too small. The other two, with silicon and copper chloride, came out 0.6 eV too small, and silicon-rich layers were left out of these rules after that was seen. Ten were measured on (001), where the offset depends on the interface's make-up, and all were calculated on (110). Barriers for electrons missed by 0.34 on average, their changes were no better than predicting none, and the gaps weren't scored.", "properties": {"barrier for holes": {"bar": "missed, with values 0.38 eV off on average against a bar of 0.34, though its error in a change is 0.17 where predicting no change has 0.49", "least_change_taken_as_resolved": "0.65 eV"}}, "failed": {"barrier for electrons": "an error in a change of 0.34 eV, against a bar of 0.17 and 0.33 for predicting no change"}}, "limits": "The atoms are at rest and the interfaces abrupt. Each layer is taken as coherent and uniform, whether or not it could be grown so. This method's gaps are mostly too small, by up to about 0.3 eV in cubic III–V compounds, 0.5 in cubic II–VI ones and 0.9 in ZnO, so it can close a narrow gap that is really open. Real interfaces between families mix and dope each other, which is left out. Against the centre of the top levels in cells of 256 atoms, in r²SCAN without spin–orbit coupling, an alloy's valence edge was mostly within 0.04 eV, but up to 0.12 too low in alloys of very unlike anions, whose highest, partly localised level lay up to 0.18 above it. The small cell also mixes the valleys, so the conduction edge can lie 0.3 eV above the cell's lowest level, and is then uncertain by about 0.1.", "definition": "A barrier is the step in energy that a carrier meets in passing from the first layer into the second, as the mean of the superlattice's two interfaces. For electrons it is the second layer's conduction edge less the first's, and for holes the first layer's valence edge less the second's.", "barriers_eV": {"HSE06": {"electrons": -0.287, "holes": 1.271}, "HSE06 with spin–orbit coupling": {"electrons": -0.287, "holes": 1.326}}, "alignment_as_calculated": "of type II, with electrons in the second layer and holes in the first, whose edges lie 0.57 eV apart (within the method's error of touching), though its smaller barrier is near enough to zero for the method's error to change the type", "first_layer": {"material": "InP0.8125Sb0.1875", "cell": "one special quasirandom structure of 32 atoms", "unstrained_a_by_Vegards_law_A": 6.005, "mean_strain_in_plane_percent": -2.0, "strain_along_growth_axis_percent": 1.5, "mean_tensile_stress_in_plane_GPa": -2.4, "mean_bond_lengths_A": {"In–P": 2.545, "In–Sb": 2.742}, "band_gap_eV": {"HSE06": 0.929, "HSE06 with spin–orbit coupling": 0.86}, "HSE06_valleys_above_conduction_edge_eV": {"Γ": [0.0], "L": [0.94, 0.94, 0.6, 0.6], "X": [1.04, 1.04, 0.77], "Δ": [1.08, 1.08, 0.84]}, "splitting_of_top_two_valence_bands_from_its_parents_under_this_strain_eV": 0.112, "small_cells_own_highest_level_above_the_valence_edge_eV": 0.199, "structure_before_relaxing": {"cell_A": [[8.323, 0.0, 0.0], [0.0, 11.77, 0.0], [0.0, 0.0, 8.596]], "symbols": ["In", "P", "In", "P", "In", "P", "In", "P", "In", "P", "In", "P", "In", "P", "In", "Sb", "In", "P", "In", "P", "In", "P", "In", "Sb", "In", "P", "In", "P", "In", "P", "In", "Sb"], "positions_A": [[0.0, 0.0, 1.074], [0.0, 1.471, 3.223], [2.081, 2.942, 3.223], [2.081, 4.414, 1.074], [0.0, 0.0, 5.372], [0.0, 1.471, 7.521], [2.081, 2.942, 7.521], [2.081, 4.414, 5.372], [0.0, 5.885, 1.074], [0.0, 7.356, 3.223], [2.081, 8.828, 3.223], [2.081, 10.299, 1.074], [0.0, 5.885, 5.372], [0.0, 7.356, 7.521], [2.081, 8.828, 7.521], [2.081, 10.299, 5.372], [4.161, 0.0, 1.074], [4.161, 1.471, 3.223], [6.242, 2.942, 3.223], [6.242, 4.414, 1.074], [4.161, 0.0, 5.372], [4.161, 1.471, 7.521], [6.242, 2.942, 7.521], [6.242, 4.414, 5.372], [4.161, 5.885, 1.074], [4.161, 7.356, 3.223], [6.242, 8.828, 3.223], [6.242, 10.299, 1.074], [4.161, 5.885, 5.372], [4.161, 7.356, 7.521], [6.242, 8.828, 7.521], [6.242, 10.299, 5.372]]}, "structure_after_relaxing": {"cell_A": [[8.323, 0.0, 0.0], [0.0, 11.77, 0.0], [0.0, 0.0, 8.62]], "symbols": ["In", "P", "In", "P", "In", "P", "In", "P", "In", "P", "In", "P", "In", "P", "In", "Sb", "In", "P", "In", "P", "In", "P", "In", "Sb", "In", "P", "In", "P", "In", "P", "In", "Sb"], "positions_A": [[0.016, -0.021, 1.077], [0.028, 1.492, 3.156], [2.081, 3.001, 3.208], [2.081, 4.391, 1.077], [-0.002, 0.261, 5.387], [0.028, 1.492, 7.619], [2.081, 3.001, 7.567], [2.081, 4.395, 5.387], [0.011, 5.833, 1.077], [0.021, 7.296, 3.167], [2.081, 8.766, 3.079], [2.081, 10.289, 1.078], [0.122, 6.006, 5.387], [0.021, 7.296, 7.607], [2.081, 8.766, 7.696], [2.081, 10.272, 5.388], [4.145, -0.021, 1.078], [4.134, 1.492, 3.156], [6.242, 2.887, 3.078], [6.242, 4.411, 1.078], [4.163, 0.261, 5.387], [4.134, 1.492, 7.619], [6.242, 2.887, 7.697], [6.242, 4.384, 5.388], [4.15, 5.833, 1.077], [4.14, 7.296, 3.167], [6.242, 8.733, 3.099], [6.242, 10.282, 1.077], [4.039, 6.006, 5.387], [4.14, 7.296, 7.607], [6.242, 8.733, 7.676], [6.242, 10.269, 5.387]]}}, "second_layer": {"material": "Hg0.5Mg0.5S", "cell": "one special quasirandom structure of 32 atoms", "unstrained_a_by_Vegards_law_A": 5.778, "mean_strain_in_plane_percent": 1.85, "strain_along_growth_axis_percent": -2.05, "mean_tensile_stress_in_plane_GPa": 1.7, "mean_bond_lengths_A": {"Hg–S": 2.575, "Mg–S": 2.462}, "band_gap_eV": {"HSE06": 1.913, "HSE06 with spin–orbit coupling": 1.898}, "HSE06_valleys_above_conduction_edge_eV": {"Γ": [0.0], "L": [1.49, 1.49, 1.68, 1.69], "X": [2.29, 2.28, 2.29], "Δ": [2.38, 2.37, 2.34]}, "splitting_of_top_two_valence_bands_from_its_parents_under_this_strain_eV": 0.109, "small_cells_own_highest_level_above_the_valence_edge_eV": 0.069, "structure_before_relaxing": {"cell_A": [[8.323, 0.0, 0.0], [0.0, 11.77, 0.0], [0.0, 0.0, 8.082]], "symbols": ["Hg", "S", "Hg", "S", "Mg", "S", "Hg", "S", "Hg", "S", "Hg", "S", "Hg", "S", "Mg", "S", "Mg", "S", "Hg", "S", "Mg", "S", "Mg", "S", "Hg", "S", "Mg", "S", "Mg", "S", "Mg", "S"], "positions_A": [[0.0, 0.0, 1.01], [0.0, 1.471, 3.031], [2.081, 2.942, 3.031], [2.081, 4.414, 1.01], [0.0, 0.0, 5.051], [0.0, 1.471, 7.072], [2.081, 2.942, 7.072], [2.081, 4.414, 5.051], [0.0, 5.885, 1.01], [0.0, 7.356, 3.031], [2.081, 8.828, 3.031], [2.081, 10.299, 1.01], [0.0, 5.885, 5.051], [0.0, 7.356, 7.072], [2.081, 8.828, 7.072], [2.081, 10.299, 5.051], [4.161, 0.0, 1.01], [4.161, 1.471, 3.031], [6.242, 2.942, 3.031], [6.242, 4.414, 1.01], [4.161, 0.0, 5.051], [4.161, 1.471, 7.072], [6.242, 2.942, 7.072], [6.242, 4.414, 5.051], [4.161, 5.885, 1.01], [4.161, 7.356, 3.031], [6.242, 8.828, 3.031], [6.242, 10.299, 1.01], [4.161, 5.885, 5.051], [4.161, 7.356, 7.072], [6.242, 8.828, 7.072], [6.242, 10.299, 5.051]]}, "structure_after_relaxing": {"cell_A": [[8.323, 0.0, 0.0], [0.0, 11.77, 0.0], [0.0, 0.0, 8.004]], "symbols": ["Hg", "S", "Hg", "S", "Mg", "S", "Hg", "S", "Hg", "S", "Hg", "S", "Hg", "S", "Mg", "S", "Mg", "S", "Hg", "S", "Mg", "S", "Mg", "S", "Hg", "S", "Mg", "S", "Mg", "S", "Mg", "S"], "positions_A": [[-0.046, -0.101, 0.969], [-0.01, 1.393, 3.066], [2.084, 2.862, 3.023], [2.092, 4.439, 0.998], [-0.005, -0.081, 5.029], [-0.067, 1.478, 6.924], [2.109, 2.839, 6.983], [2.137, 4.507, 5.004], [-0.012, 5.896, 0.99], [-0.056, 7.479, 3.011], [2.128, 8.838, 3.027], [2.152, 10.322, 0.921], [-0.035, 5.862, 5.023], [-0.004, 7.535, 7.001], [2.085, 8.829, 6.978], [2.093, 10.401, 5.094], [4.164, -0.029, 0.974], [4.156, 1.338, 3.004], [6.218, 2.889, 3.024], [6.246, 4.368, 0.933], [4.174, -0.041, 5.027], [4.26, 1.421, 7.0], [6.242, 2.89, 6.977], [6.147, 4.441, 5.079], [4.188, 5.929, 0.972], [4.264, 7.397, 3.08], [6.241, 8.882, 3.029], [6.132, 10.242, 0.989], [4.16, 5.911, 5.029], [4.16, 7.476, 6.916], [6.234, 8.833, 6.975], [6.24, 10.335, 5.014]]}}, "superlattice_before_relaxing": {"cell_A": [[8.323, 0.0, 0.0], [0.0, 11.77, 0.0], [0.0, 0.0, 33.247]], "symbols": ["In", "P", "In", "P", "In", "P", "In", "P", "In", "P", "In", "P", "In", "P", "In", "Sb", "In", "P", "In", "P", "In", "P", "In", "Sb", "In", "P", "In", "P", "In", "P", "In", "Sb", "In", "P", "In", "P", "In", "P", "In", "P", "In", "P", "In", "P", "In", "P", "In", "Sb", "In", "P", "In", "P", "In", "P", "In", "Sb", "In", "P", "In", "P", "In", "P", "In", "Sb", "Hg", "S", "Hg", "S", "Mg", "S", "Hg", "S", "Hg", "S", "Hg", "S", "Hg", "S", "Mg", "S", "Mg", "S", "Hg", "S", "Mg", "S", "Mg", "S", "Hg", "S", "Mg", "S", "Mg", "S", "Mg", "S", "Hg", "S", "Hg", "S", "Mg", "S", "Hg", "S", "Hg", "S", "Hg", "S", "Hg", "S", "Mg", "S", "Mg", "S", "Hg", "S", "Mg", "S", "Mg", "S", "Hg", "S", "Mg", "S", "Mg", "S", "Mg", "S"], "positions_A": [[0.016, 11.749, 1.077], [0.028, 1.492, 3.156], [2.081, 3.001, 3.208], [2.081, 4.391, 1.077], [8.321, 0.261, 5.387], [0.028, 1.492, 7.619], [2.081, 3.001, 7.567], [2.081, 4.395, 5.387], [0.011, 5.833, 1.077], [0.021, 7.296, 3.167], [2.081, 8.766, 3.079], [2.081, 10.289, 1.078], [0.122, 6.006, 5.387], [0.021, 7.296, 7.607], [2.081, 8.766, 7.696], [2.081, 10.272, 5.388], [4.145, 11.749, 1.078], [4.134, 1.492, 3.156], [6.242, 2.887, 3.078], [6.242, 4.411, 1.078], [4.163, 0.261, 5.387], [4.134, 1.492, 7.619], [6.242, 2.887, 7.697], [6.242, 4.384, 5.388], [4.15, 5.833, 1.077], [4.14, 7.296, 3.167], [6.242, 8.733, 3.099], [6.242, 10.282, 1.077], [4.039, 6.006, 5.387], [4.14, 7.296, 7.607], [6.242, 8.733, 7.676], [6.242, 10.269, 5.387], [0.016, 11.749, 9.697], [0.028, 1.492, 11.776], [2.081, 3.001, 11.828], [2.081, 4.391, 9.697], [8.321, 0.261, 14.007], [0.028, 1.492, 16.238], [2.081, 3.001, 16.187], [2.081, 4.395, 14.007], [0.011, 5.833, 9.697], [0.021, 7.296, 11.787], [2.081, 8.766, 11.699], [2.081, 10.289, 9.697], [0.122, 6.006, 14.007], [0.021, 7.296, 16.227], [2.081, 8.766, 16.316], [2.081, 10.272, 14.007], [4.145, 11.749, 9.697], [4.134, 1.492, 11.776], [6.242, 2.887, 11.698], [6.242, 4.411, 9.697], [4.163, 0.261, 14.007], [4.134, 1.492, 16.238], [6.242, 2.887, 16.316], [6.242, 4.384, 14.007], [4.15, 5.833, 9.697], [4.14, 7.296, 11.787], [6.242, 8.733, 11.719], [6.242, 10.282, 9.697], [4.039, 6.006, 14.007], [4.14, 7.296, 16.227], [6.242, 8.733, 16.295], [6.242, 10.269, 14.007], [8.277, 11.669, 18.208], [8.312, 1.393, 20.305], [2.084, 2.862, 20.262], [2.092, 4.439, 18.237], [8.318, 11.689, 22.269], [8.256, 1.478, 24.163], [2.109, 2.839, 24.222], [2.137, 4.507, 22.244], [8.31, 5.896, 18.229], [8.267, 7.479, 20.25], [2.128, 8.838, 20.267], [2.152, 10.322, 18.16], [8.288, 5.862, 22.262], [8.318, 7.535, 24.241], [2.085, 8.829, 24.217], [2.093, 10.401, 22.333], [4.164, 11.741, 18.213], [4.156, 1.338, 20.243], [6.218, 2.889, 20.264], [6.246, 4.368, 18.172], [4.174, 11.729, 22.267], [4.26, 1.421, 24.239], [6.242, 2.89, 24.217], [6.147, 4.441, 22.319], [4.188, 5.929, 18.211], [4.264, 7.397, 20.32], [6.241, 8.882, 20.269], [6.132, 10.242, 18.229], [4.16, 5.911, 22.268], [4.16, 7.476, 24.155], [6.234, 8.833, 24.215], [6.24, 10.335, 22.253], [8.277, 11.669, 26.212], [8.312, 1.393, 28.309], [2.084, 2.862, 28.266], [2.092, 4.439, 26.241], [8.318, 11.689, 30.272], [8.256, 1.478, 32.167], [2.109, 2.839, 32.226], [2.137, 4.507, 30.248], [8.31, 5.896, 26.233], [8.267, 7.479, 28.254], [2.128, 8.838, 28.271], [2.152, 10.322, 26.164], [8.288, 5.862, 30.266], [8.318, 7.535, 32.244], [2.085, 8.829, 32.221], [2.093, 10.401, 30.337], [4.164, 11.741, 26.217], [4.156, 1.338, 28.247], [6.218, 2.889, 28.268], [6.246, 4.368, 26.176], [4.174, 11.729, 30.27], [4.26, 1.421, 32.243], [6.242, 2.89, 32.221], [6.147, 4.441, 30.323], [4.188, 5.929, 26.215], [4.264, 7.397, 28.324], [6.241, 8.882, 28.272], [6.132, 10.242, 26.233], [4.16, 5.911, 30.272], [4.16, 7.476, 32.159], [6.234, 8.833, 32.219], [6.24, 10.335, 30.257]]}, "superlattice_after_relaxing": {"cell_A": [[8.323, 0.0, 0.0], [0.0, 11.77, 0.0], [0.0, 0.0, 33.247]], "symbols": ["In", "P", "In", "P", "In", "P", "In", "P", "In", "P", "In", "P", "In", "P", "In", "Sb", "In", "P", "In", "P", "In", "P", "In", "Sb", "In", "P", "In", "P", "In", "P", "In", "Sb", "In", "P", "In", "P", "In", "P", "In", "P", "In", "P", "In", "P", "In", "P", "In", "Sb", "In", "P", "In", "P", "In", "P", "In", "Sb", "In", "P", "In", "P", "In", "P", "In", "Sb", "Hg", "S", "Hg", "S", "Mg", "S", "Hg", "S", "Hg", "S", "Hg", "S", "Hg", "S", "Mg", "S", "Mg", "S", "Hg", "S", "Mg", "S", "Mg", "S", "Hg", "S", "Mg", "S", "Mg", "S", "Mg", "S", "Hg", "S", "Hg", "S", "Mg", "S", "Hg", "S", "Hg", "S", "Hg", "S", "Hg", "S", "Mg", "S", "Mg", "S", "Hg", "S", "Mg", "S", "Mg", "S", "Hg", "S", "Mg", "S", "Mg", "S", "Mg", "S"], "positions_A": [[0.006, 11.742, 1.154], [0.024, 1.613, 3.122], [2.079, 3.118, 3.238], [2.078, 4.535, 1.134], [8.318, 0.372, 5.348], [0.027, 1.611, 7.572], [2.081, 3.116, 7.555], [2.081, 4.521, 5.398], [-0.053, 5.898, 1.141], [0.02, 7.419, 3.169], [2.08, 8.894, 2.978], [2.084, 10.327, 0.921], [0.111, 6.119, 5.377], [0.019, 7.429, 7.577], [2.082, 8.9, 7.643], [2.082, 10.383, 5.316], [4.155, 11.746, 1.169], [4.138, 1.617, 3.136], [6.243, 3.022, 2.975], [6.246, 4.425, 0.881], [4.166, 0.375, 5.363], [4.133, 1.608, 7.592], [6.241, 3.005, 7.656], [6.242, 4.48, 5.325], [4.213, 5.888, 1.122], [4.143, 7.418, 3.145], [6.244, 8.858, 3.047], [6.239, 10.312, 0.985], [4.051, 6.118, 5.358], [4.141, 7.425, 7.563], [6.24, 8.863, 7.647], [6.24, 10.381, 5.351], [0.016, 11.87, 9.641], [0.023, 1.625, 11.705], [2.081, 3.123, 11.798], [2.079, 4.518, 9.674], [8.311, 0.379, 13.91], [0.005, 1.66, 16.1], [2.124, 3.071, 16.115], [2.085, 4.52, 13.972], [0.008, 5.958, 9.651], [0.015, 7.423, 11.736], [2.075, 8.895, 11.679], [2.079, 10.407, 9.664], [0.118, 6.12, 13.932], [0.031, 7.435, 16.122], [2.09, 8.877, 16.289], [2.089, 10.412, 13.991], [4.144, 11.87, 9.669], [4.135, 1.62, 11.742], [6.238, 3.025, 11.685], [6.24, 4.532, 9.664], [4.16, 0.426, 13.985], [4.101, 1.503, 16.274], [6.159, 2.939, 16.32], [6.239, 4.495, 14.03], [4.15, 5.958, 9.641], [4.139, 7.429, 11.721], [6.24, 8.866, 11.699], [6.241, 10.406, 9.673], [4.046, 6.124, 13.911], [4.13, 7.407, 16.124], [6.233, 8.806, 16.24], [6.221, 10.405, 13.993], [8.342, 11.842, 17.96], [8.323, 1.221, 20.331], [2.073, 2.698, 20.274], [2.086, 4.35, 18.282], [8.315, 11.555, 22.308], [8.25, 1.355, 24.196], [2.113, 2.718, 24.228], [2.145, 4.376, 22.244], [8.314, 5.89, 18.021], [8.252, 7.324, 20.242], [2.112, 8.629, 20.409], [2.126, 10.272, 18.347], [8.294, 5.742, 22.263], [8.316, 7.416, 24.266], [2.094, 8.694, 24.27], [2.096, 10.276, 22.402], [4.166, 11.647, 18.248], [4.165, 1.198, 20.304], [6.253, 2.7, 20.406], [6.247, 4.327, 18.395], [4.188, 11.582, 22.321], [4.267, 1.292, 24.284], [6.24, 2.776, 24.281], [6.151, 4.322, 22.394], [4.184, 5.923, 18.076], [4.276, 7.268, 20.339], [6.249, 8.747, 20.314], [6.207, 10.225, 18.321], [4.169, 5.779, 22.275], [4.155, 7.334, 24.183], [6.216, 8.705, 24.251], [6.245, 10.197, 22.293], [8.281, 11.551, 26.246], [8.316, 1.264, 28.36], [2.09, 2.74, 28.326], [2.086, 4.299, 26.278], [8.314, 11.59, 30.335], [8.274, 1.385, 32.248], [2.091, 2.929, 32.525], [2.154, 4.374, 30.304], [8.326, 5.79, 26.26], [8.257, 7.357, 28.31], [2.117, 8.721, 28.288], [2.158, 10.202, 26.195], [8.316, 5.711, 30.298], [8.311, 7.414, 32.328], [2.09, 8.73, 32.223], [2.085, 10.285, 30.349], [4.169, 11.618, 26.263], [4.154, 1.2, 28.298], [6.215, 2.745, 28.27], [6.251, 4.26, 26.218], [4.171, 11.603, 30.328], [4.221, 1.373, 32.257], [6.244, 2.795, 32.199], [6.151, 4.331, 30.307], [4.174, 5.796, 26.252], [4.256, 7.279, 28.368], [6.23, 8.753, 28.286], [6.131, 10.117, 26.26], [4.163, 5.782, 30.295], [4.166, 7.347, 32.24], [6.226, 8.77, 32.224], [6.239, 10.225, 30.257]]}, "run_times": ["r²SCAN+rVV10 relaxation of a strained layer in VASP, 2 runs (32 atoms): 1,905 to 4,245 s each on 16 vCPUs (AMD EPYC, Intel Xeon).", "r²SCAN and HSE06 levels of a strained layer in VASP, 2 runs (32 atoms): 1,258 to 2,738 s each on 16 vCPUs (AMD EPYC).", "r²SCAN levels of a strained layer, without and with spin–orbit coupling, in VASP, 2 runs (32 atoms): 756 to 1,523 s each on 16 vCPUs (AMD EPYC).", "r²SCAN relaxation of the superlattice in VASP (128 atoms): 4,678 s on 60 vCPUs (AMD EPYC)."]}